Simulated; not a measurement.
{"formula": "C24H26N8", "space_group": "P-1", "property": "band gap", "method": {"name": "HSE06, without phonons or spin–orbit coupling, but for the values that name the coupling", "program": "dft", "known_error": ""}, "notes": ["HSE06's band edges were sought on its k-mesh, at points where the ground state's bands lie at or near their edges, and where its own levels pointed to a narrower gap. So a place that symmetry doesn't fix is usually taken from those bands, and is only rough.", "Coordinates of k are in the reciprocal axes of the conventional cell."], "values": {"band_gap_eV": 3.73, "gap_type": "indirect", "valence_top_at": "zone-boundary point k = (0.5, 0.5, −0.5)", "conduction_bottom_at": "zone-boundary point k = (0.5, 0, 0)", "least_direct_gap_eV": 3.77, "least_direct_gap_at": "near k = (0.33, 0.33, −0.33)", "band_gap_with_spin_orbit_eV": 3.73}, "structure": {"cell": {"a": 7.771, "b": 8.33, "c": 8.688, "alpha": 113.69, "beta": 97.21, "gamma": 89.38}, "sites": [["C", "2i", 0.0666, 0.2215, 0.2403], ["C", "2i", 0.1195, 0.6827, 0.5072], ["C", "2i", 0.1057, 0.1824, 0.9472], ["C", "2i", 0.1827, 0.6625, 0.6582], ["C", "2i", 0.1697, 0.1626, 0.096], ["C", "2i", 0.2179, 0.6372, 0.3588], ["C", "2i", 0.2045, 0.1268, 0.8141], ["C", "2i", 0.3376, 0.789, 0.3728], ["C", "2i", 0.3556, 0.5889, 0.6822], ["C", "2i", 0.3621, 0.0535, 0.8337], ["C", "2i", 0.3904, 0.5629, 0.8464], ["C", "2i", 0.4158, 0.0382, 0.9866], ["H", "2i", -0.0191, 0.2392, 0.9383], ["H", "2i", 0.1223, 0.6009, 0.2454], ["H", "2i", 0.1585, 0.1429, 0.698], ["H", "2i", 0.2666, 0.9087, 0.3951], ["H", "2i", 0.294, 0.5222, 0.3448], ["H", "2i", 0.3059, 0.4573, 0.8427], ["H", "2i", 0.3637, 0.4645, 0.5729], ["H", "2i", 0.3924, 0.7546, 0.2546], ["H", "2i", 0.3661, 0.6814, 0.9544], ["H", "2i", 0.446, 0.8166, 0.4742], ["H", "2i", 0.4452, 0.0089, 0.7351], ["H", "2i", 0.4555, 0.6783, 0.6768], ["H", "2i", 0.525, 0.5299, 0.8675], ["N", "2i", 0.0372, 0.2557, 0.5092], ["N", "2i", 0.0863, 0.7102, 0.7828], ["N", "2i", 0.1328, 0.2056, 0.3825], ["N", "2i", 0.3215, 0.0918, 0.1153]], "relaxed_in": "r²SCAN+rVV10", "starting_structure": "a measured one from the Crystallography Open Database"}, "ground_state": {"method": "r²SCAN+rVV10", "program": "dft", "energy_above_hull_meV_per_atom": 210, "band_gap_eV": 2.53, "magnetic_order": "none"}, "notes_on_the_results": {"notes": ["Spin–orbit coupling doesn't change the gap in r²SCAN on this structure, and so is taken not to change HSE06's.", "The remaining notes are on the crystal's structure and ground state.", "Its volume ends 10% smaller than in the measured structure from which it began. The calculation leaves out thermal and zero-point expansion."]}, "run_times": {"this_property": ["HSE06 single point with band energies (58 atoms, 3×3×3 k-mesh, bands at 12 k-points): 83 s on 32 vCPUs (Intel Xeon).", "r²SCAN single point, 2 runs (58 atoms): 8 s (3×3×3 k-mesh) and 21 s (96 k-points) on 16 vCPUs (AMD EPYC).", "r²SCAN single point with band energies, 3 runs (58 atoms, 3×3×3 k-mesh): from 17 s (bands at 60 k-points) to 31 s (bands at 108 k-points) on 16 vCPUs, summing to 66 s.", "r²SCAN+SOC single point with band energies (58 atoms, 3×3×3 k-mesh, with a search for the band edges over many further k-points): 21 s on 16 vCPUs (AMD EPYC).", "Together these used 75 vCPU-minutes.", "Of these, the runs added for a study of the band edges with spin–orbit coupling (methods run: r²SCAN, r²SCAN+SOC) used 31 vCPU-minutes.", "A calculation may also rest on runs that weren't added for it."]}}